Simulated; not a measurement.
{"title": "HCl splitting its H–Cl bond, from starts over GeCl₃ and O, on bare rutile GeO₂(110) (after 3 HCl)", "sort": "a cation's further halogenation", "process": "chemical etching, by neutral molecules or atoms in a vacuum, with no ions, light or solvent", "equation": "*GeCl₃ + HCl(g) → *GeCl₃–Cl + H (on 1 O)", "notation": "A star marks an atom that is bound to the rest of the solid, a dot a dangling bond, and (g) one molecule or atom in the gas. A cation is written with every halogen that touches it, shared ones included, and without its other anions, so that isn't its valence.", "surface": "bare rutile GeO₂(110). The surface had already been through *Ge + *O + HCl(g) → *Ge–Cl + *O–H. Then came *GeCl + *O + HCl(g) → *GeCl–Cl + *O–H. Then came *GeCl₂ + *O + HCl(g) → *GeCl₂–Cl + *O–H. Each earlier step gave the lowest such product that a search found, whatever its barrier. A freer search of one of those steps ended with another bond broken, and the search for this step didn't start from that form, whatever its energy.", "molecules": ["HCl, hydrogen chloride"], "series": [{"series": "A molecule parts over two of the surface's atoms (the etchant: HCl; the proton's relay: none; the earlier steps: 3 × HCl on one cation; the atoms to which its halves are drawn: a cation and O)", "what_changes": "the surface and its site", "here": "bare rutile GeO₂(110); Ge and O"}, {"series": "A molecule parts over two of the surface's atoms (the etchant: HCl; the proton's relay: none; the surface: bare rutile GeO₂(110); the atoms to which its halves are drawn: Ge and O; the earlier steps' gas: HCl)", "what_changes": "the number of earlier steps on that atom", "here": "3"}, {"series": "A molecule parts over two of the surface's atoms (the etchant: HX; the proton's relay: none; the surface: bare rutile GeO₂(110); the earlier steps: 3 × HX on one Ge; the atoms to which its halves are drawn: Ge and O)", "what_changes": "the halogen X", "here": "Cl"}], "method": {"slab": "The slab was cut from the bulk crystal, with 4 trilayers, of which the lowest 2 are held. Its back is bare and relaxed. For this record DFT relaxed all but the 72 held atoms of the slab's 150 (Ge₄₈H₃O₉₆Cl₃), in a periodic cell of 10.62 by 10.62 Å at 72° (1.07 nm²) that is 30 Å high. The cell's sides and the held atoms' places were set beforehand, with our DFT code, another plane-wave PAW code.", "dft": "Plane-wave PAW DFT in VASP 6.6.1, with a cutoff of 500 eV, the Γ point alone, Gaussian smearing of 0.01 eV and a dipole correction. Each gas is one molecule in a box, at the same cutoff. The PAW datasets are VASP's Cl_h, Ge_d, H_GW and O_GW_new, whose projectors are applied in real space on slabs. Structures were converged on r²SCAN+rVV10's own forces, to 0.03 eV/Å unless a doubt says otherwise, by our optimiser, in which a learned potential only chooses the next point. Each energy is then a single point from a fresh start, with its total moment held at a whole number. Where a closed shell on a slab had orbitals that polarise easily, or a narrow gap, a start with opposed moments was tried too, and a triplet if that won, if the gap was narrow or, in r²SCAN+rVV10, if one atom had filled and empty levels close together. A molecule with a small gap was tried at other total moments. Other methods began from r²SCAN+rVV10's moments, and on a slab kept an open shell's total. The lowest state is given, and that search can miss a lower one. The values in HSE06-D3(BJ), rev-vdW-DF2 and RPBE are such single points on r²SCAN+rVV10's structures, and not those methods' own minima or saddles. RPBE has no dispersion term, so can put a state that dispersion binds, as it does a large adsorbed molecule, far too high. Short launches in RPBE start each run, seed its spins, and print the charges of r²SCAN+rVV10's orbitals, which they then hold still. Their energies and forces, of which VASP can warn, aren't used. HSE06's exact exchange is on VASP's coarser grid (PRECFOCK = Fast), which by an estimate puts about 1% of such cases off by 0.02 to 0.05 eV, or over 10% of a small value.", "search": "Paths were searched with the potential PET-MAD (PET-MAD-S 1.6, learned from r²SCAN without spin), with D3(BJ) added. From 3 choices of reacting atoms it relaxed 240 poses with the bonds half made, tried to climb from 48 of them to saddles, and drove the bonds from 78 other starts, and found 4 paths, repeats included. The choices were of these sorts: over two bonded atoms; over two atoms that aren't bonded. 3 of the lowest paths were then tried in DFT. A path, or another reaction altogether, may exist. Beside those counts, a second search from 40 new starts, with another learned potential, offered DFT two further paths.", "zero_point_terms": "They are harmonic, from the vibrations of 10 atoms at and around the reacting bonds, with all the others held. DFT's are from central differences of 0.03 Å, which soften the turning of an X–H, so that a free H₂'s or HF's reads up to about 200i cm⁻¹. "}, "known_errors": ["This sort of step hasn't been checked against measurements. Where 17 saddles from the same search were set against experiments, mostly for small molecules on silicon and metals, r²SCAN+rVV10's energy from the gas was off by 0.38 eV on average (70% of their mean size), and too low in 16. These checks, and any counts of repeated searches, are from calculations in our DFT code, another code. The quickest 26 of 28 steps that were searched afresh in both codes had the same sort of outcome, though in one a search found only a part of the path. Their r²SCAN+rVV10 barriers and other energies differed by a mean 0.018 eV (under 2%), and by at most 0.05 eV but for two reaction energies (0.13 and 0.28 eV), whose searches probably found different products. The other 2 weren't compared.", "In a random 44 steps with a whole barrier, a harder search from another seed moved that by a mean 0.04 eV (3%), and lowered no highest saddle by over 0.05 eV, but in two it found only a barrier 0.3 or 0.5 eV (5 or 48%) higher. Of eight with a partial or stray path, it lowered one by 1.05 eV (75% of those barriers' mean). Of 11 with no barrier, it gave a saddle in one. ", "Energies are electronic ones, extrapolated to no smearing, with no zero-point, thermal or entropy terms and no spin–orbit coupling. They hold for this slab and coverage, and the slab's size wasn't varied for this case.", "A surface that earlier steps prepared may not be in its lowest form. "], "doubts": ["Binding on this face changes with the number of layers. On the bare slab, split water is bound about 0.1 eV (7%) more weakly than with five or six."], "reacting_bonds": {"mechanism_searched": "The molecule's Cl goes to Ge. Its H is drawn towards O, but may end elsewhere.", "where_the_product's_search_began": "over two atoms that aren't bonded", "bonds_to_form": ["Ge115–Cl151"], "bonds_to_break": ["Cl151–H152"], "pairs_that_the_search_drew_together": ["O141–H152"]}, "outcome": "No path for this step was found, so the barrier is unknown. The search ended thus: “A fragment took another site first.” The product is the lowest that a separate search with the potential found, relaxed by DFT.", "values": [{"quantity": "barrier", "definition": "No path was found.", "eV": null}, {"quantity": "adsorption energy", "definition": "The energy of the adsorbed complex less that of the reactants apart. It's negative where the gas binds, before it reacts. Only places near the reacting sites were searched.", "eV": {"r²SCAN+rVV10": -0.44, "HSE06-D3(BJ)": -0.4, "rev-vdW-DF2": -0.38, "RPBE": 0.26}, "agreement": "The slab's 3 methods with dispersion agree on the sign, and span 0.06 eV, or 14% of r²SCAN+rVV10's value. RPBE, without dispersion, has the opposite sign to r²SCAN+rVV10.", "zero_point_term_to_add_eV": {"r²SCAN+rVV10": 0.05}}, {"quantity": "reaction energy", "definition": "The energy of the surface after the step less that of the reactants apart. It's negative where the step releases energy.", "eV": {"r²SCAN+rVV10": -0.44, "HSE06-D3(BJ)": -0.37, "rev-vdW-DF2": -0.32, "RPBE": 0.34}, "agreement": "The slab's 3 methods with dispersion agree on the sign, and span 0.12 eV, or 27% of r²SCAN+rVV10's value. RPBE, without dispersion, has the opposite sign to r²SCAN+rVV10.", "zero_point_term_to_add_eV": {"r²SCAN+rVV10": 0.14}}], "states": {"about": "All of these are r²SCAN+rVV10's, unless a key names another method. An atom's number is its place in the cell, and a bonded neighbour is any atom within about 1.3 times the sum of the covalent radii, which at a saddle can be a mere contact. Energies count from the surface before the step, with any arriving gas far away. Stiff vibrations are the harmonic ones above 1300 cm⁻¹, of the atoms around the reacting bonds alone. A slab's gap and edges are those of the whole thin slab at its k-points, surface states and underside included, so they aren't the material's own. Where a molecule has no bound empty level, its LUMO is a state of its box. The dipole is the whole cell's, and is positive where its positive end is on top. Bader's charges are from VASP's smooth valence density, in basins that critic2 found, and in tests lay up to 0.23 e from those of our DFT code (about 6% of Si's, and 10% of H's). ", "in_order": [{"state": "the surface before the step", "is": "a minimum", "bonded_neighbours_Å": {"Ge115": "O142 1.79, Cl149 2.10, Cl145 2.11, Cl147 2.12", "O141": "Ge122 1.79, Ge123 1.79"}, "bader_charges_e": {"Ge115": 2.08, "O141": -1.22}, "gap_eV": {"r²SCAN+rVV10": 2.26, "HSE06-D3(BJ)": 3.49}, "band_edges_from_the_vacuum_eV": {"r²SCAN+rVV10": {"highest_filled": -7.37, "lowest_empty": -5.11}, "HSE06-D3(BJ)": {"highest_filled": -8.26, "lowest_empty": -4.77}}, "dipole_e_Å": 0.51}, {"state": "the arriving gas", "is": "a molecule of HCl", "lengths_Å": {"Cl151–H152": 1.28}, "stiff_vibrations_per_cm": [2979], "bonded_neighbours_Å": {"Cl151": "H152 1.28", "H152": "Cl151 1.28"}, "bader_charges_e": {"Cl151": -0.3, "H152": 0.3}, "homo_lumo_gap_eV": {"r²SCAN+rVV10": 7.79, "HSE06-D3(BJ)": 8.3}}, {"state": "the adsorbed complex", "is": "a minimum off the path, the lowest that was found with the gas whole, which may lie at another site", "energy_eV": -0.44, "lengths_Å": {"Cl151–H152": 1.3, "Cl151–Ge118": 2.85, "H152–Cl145": 2.19}, "stiff_vibrations_per_cm": [2637], "bonded_neighbours_Å": {"Ge118": "O106 1.82, O130 1.87, O135 1.87, O129 1.87, O136 1.88", "Cl145": "Ge115 2.14", "Cl151": "H152 1.30", "H152": "Cl151 1.30"}, "bader_charges_e": {"Ge118": 2.48, "Cl145": -0.49, "Cl151": -0.34, "H152": 0.36, "sum over the atoms from the gas": 0.02}, "gap_eV": {"r²SCAN+rVV10": 2.28, "HSE06-D3(BJ)": 3.51}, "dipole_e_Å": 0.66}, {"state": "the surface after the step", "is": "a minimum", "energy_eV": -0.44, "lengths_Å": {"Ge115–Cl151": 2.46, "Cl151–H152": 2.05, "O141–H152": 1.0}, "stiff_vibrations_per_cm": [3099], "bonded_neighbours_Å": {"Ge115": "O142 1.89, Cl145 2.13, Cl149 2.15, Cl147 2.23, Cl151 2.46", "O141": "H152 1.00, Ge122 1.89, Ge123 1.90", "Cl151": "Ge115 2.46", "H152": "O141 1.00"}, "bader_charges_e": {"Ge115": 2.03, "O141": -1.3, "Cl151": -0.62, "H152": 0.67, "sum over the atoms from the gas": 0.05}, "gap_eV": {"r²SCAN+rVV10": 1.65, "HSE06-D3(BJ)": 2.62}, "band_edges_from_the_vacuum_eV": {"r²SCAN+rVV10": {"highest_filled": -7.81, "lowest_empty": -6.16}, "HSE06-D3(BJ)": {"highest_filled": -8.46, "lowest_empty": -5.85}}, "dipole_e_Å": -0.12}]}, "structures": {"about": "Positions in Å of the reacting groups and the atoms that hold them, with the vacuum along +z. The minima and saddles are r²SCAN+rVV10's. The slab is periodic in its plane, so two bonded atoms may be printed a cell apart.", "the surface before the step": "Ge115 7.47 4.83 19.71; Ge122 3.48 2.52 16.90; Ge123 5.80 4.05 16.79; O141 4.60 3.43 17.96; O142 7.02 5.04 17.99; Cl145 7.25 6.74 20.58; Cl147 9.44 4.08 19.89; Cl149 6.17 3.47 20.63", "the surface after the step": "Ge115 7.10 4.81 19.81; Ge122 3.43 2.48 16.80; Ge123 5.86 4.11 16.73; O141 4.63 3.37 17.97; O142 6.98 5.03 17.95; Cl145 7.66 6.55 20.90; Cl147 9.15 3.94 19.67; Cl149 6.29 3.02 20.71; Cl151 4.80 5.68 19.77; H152 4.34 4.00 18.69"}, "run_times": ["search for the lowest product with the learned potential PET-MAD and D3(BJ), 5 runs (146 to 152 atoms): 363 to 786 s each on 16 vCPUs (AMD EPYC, Intel Xeon).", "r²SCAN+rVV10 relaxation in VASP, with the learned potential PET-MAD choosing the steps, 19 runs (144 to 152 atoms): 773 to 4,294 s each on 32 vCPUs (AMD EPYC, Intel Xeon).", "r²SCAN+rVV10 single point in VASP, after a rough start in RPBE, 19 runs (144 to 152 atoms): 466 to 940 s each on 32 vCPUs (AMD EPYC, Intel Xeon).", "r²SCAN+rVV10 relaxation of a molecule in VASP, with the learned potential PET-MAD choosing the steps (2 atoms): 57 s on 8 vCPUs (AMD EPYC).", "r²SCAN+rVV10 single point of a molecule in VASP, after a rough start in RPBE (2 atoms): 91 s on 8 vCPUs (AMD EPYC).", "relaxations with the learned potential PET-MAD and D3(BJ) (150 atoms): 416 s on 8 vCPUs (AMD EPYC).", "search for the step's paths with the learned potential PET-MAD and D3(BJ), 2 runs (152 atoms): 8,747 to 12,330 s each on 16 vCPUs (AMD EPYC).", "starts for a second search with the learned potential PET-MAD and D3(BJ), 2 runs (152 atoms): 290 to 497 s each on 8 vCPUs (AMD EPYC, Intel Xeon).", "searches for saddles and their ends with a learned potential, and not DFT, 2 runs (152 atoms): 95 to 132 s each on one shared H100.", "single points on a second search's paths with the learned potential PET-MAD and D3(BJ), 2 runs (152 atoms): 144 to 153 s each on 4 vCPUs (AMD EPYC, Intel Xeon).", "r²SCAN+rVV10 search for saddles and their ends in VASP, with the learned potential PET-MAD choosing the steps, 2 runs (152 atoms): 20,745 to 81,450 s each on 32 vCPUs (Intel Xeon).", "rev-vdW-DF2 single point of a molecule in VASP, after a rough start in RPBE (2 atoms): 48 s on 8 vCPUs (AMD EPYC).", "RPBE single point of a molecule in VASP, after a rough start in RPBE (2 atoms): 26 s on 8 vCPUs (AMD EPYC).", "HSE06-D3(BJ) single point of a molecule in VASP, after a rough start in RPBE (2 atoms): 37 s on 8 vCPUs (AMD EPYC).", "rev-vdW-DF2 single point in VASP, after a rough start in RPBE, 4 runs (150 to 152 atoms): 689 to 1,043 s each on 16 vCPUs (AMD EPYC, Intel Xeon).", "RPBE single point in VASP, after a rough start in RPBE, 4 runs (150 to 152 atoms): 460 to 589 s each on 16 vCPUs (AMD EPYC, Intel Xeon).", "HSE06-D3(BJ) single point in VASP, after a rough start in RPBE, 4 runs (150 to 152 atoms): 1,248 to 2,067 s each on 32 vCPUs (AMD EPYC, Intel Xeon).", "r²SCAN+rVV10 force constants by finite differences in VASP, 4 runs (150 to 152 atoms): 10,370 to 19,707 s each on 32 vCPUs (AMD EPYC).", "r²SCAN+rVV10 force constants by finite differences in VASP (2 atoms): 359 s on 8 vCPUs (AMD EPYC)."]}